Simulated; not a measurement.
{"formula": "Li3La2NpS6", "space_group": "C2/m", "property": "relaxed structure and formation energy", "method": {"name": "r²SCAN", "program": "dft", "known_error": "On compounds of Pa to Cm in our tests, with or without rVV10, it missed over 50 measured formation enthalpies by 0.07 to 0.08 eV per atom and 147 volumes by 2.2% on average."}, "notes": ["A learned potential took the relaxation's first steps, and DFT finished it. No distortion of lower symmetry was looked for, except any that an order of spins or orbitals brings, so the crystal may be unstable against one.", "The values with spin–orbit coupling rest on a further run, with no atom moved and the spins started along c. All the others leave it out. With Pa to Cm we haven't tested the coupling's effect on the formation energy against measurement, and it can differ much between functionals and between programs.", "The hull is built from a list of measured and predicted phases of these elements, in the same method. Most of those were relaxed by a learned potential and then loosely by DFT, which in a few left the potential's cell as it was.", "In our tests the cohesive energies of Th to Cm missed by up to 1 eV per atom.", "A label such as Li1 counts that element's sites, in the structure's order.", "The formation energy is relative to bcc Li, double hcp La, α-Np and orthorhombic S₈.", "Our list of phases has no other structure of this formula, so none was compared.", "A partly filled 5f shell has several states in r²SCAN, and a calculation can end in one that is up to 0.1 eV per atom above the lowest, with another gap and another ranking of the magnetic orders.", "The moments on neptunium are the spins alone, without the orbital moment, which opposes the spin and is usually as large or larger. The real moments on neptunium, and their order, may be quite different, or they may vanish.", "Neptunium has no stable isotope, so this crystal is radioactive.", "With spin–orbit coupling a gap in r²SCAN is usually too narrow, so it needn't be nearer the real one than the gap without.", "r²SCAN can choose the wrong magnetic order, or give one to a crystal that really has none."], "caution": "Some of these results are doubtful; see the notes after them.", "values": {"formation_energy_eV_per_atom": -2.023, "energy_above_hull_meV_per_atom": 52, "cohesive_energy_eV_per_atom": 4.91, "band_gap_eV": 1.15, "gap_is_direct": false, "least_direct_gap_eV": 1.17, "density_g_per_cm3": 4.42, "volume_Å3_per_atom": 22.79, "magnetic_order": "antiferromagnetic", "kind_of_order_is_decided_in_this_method": false, "net_moment_μB_per_formula_unit": 0.0, "formation_energy_with_spin_orbit_eV_per_atom": -2.008, "band_gap_with_spin_orbit_eV": 0.94, "dimensions_of_bonding": 3, "is_polar": false, "nearest_neighbours_Å": {"Li–S": 2.71, "Np–S": 2.81, "La–S": 2.88}, "neighbours": {"Li1": "6 S (4 at 2.81 and 2 at 2.84 Å) [LiS₆ octahedron, angles 85 to 95°]", "Li2": "6 S (2 at 2.71, 2 at 2.78 and 2 at 2.99 Å) [LiS₆ octahedron, uneven bonds, angles 82 to 94°]", "La": "6 S (4 at 2.88 and 2 at 2.89 Å) [LaS₆ octahedron, angles 86 to 93°]", "Np": "6 S at 2.81 Å [NpS₆ octahedron]", "S1": "3 Li (2 at 2.71 and 1 at 2.84 Å), 1 Np at 2.81 Å and 2 La at 2.89 Å", "S2": "3 Li (1 at 2.78, 1 at 2.81 and 1 at 2.99 Å), 1 Np at 2.81 Å and 2 La at 2.88 Å"}, "shortest_distances_of_other_pairs_Å": {"Li–Np": 3.82, "Li–Li": 3.84, "Li–La": 3.91}, "lowest_mixture_of_other_formulas": [{"formula": "LiLaS2", "space_group": "P2_1/c", "share_of_atoms": 0.667, "formation_energy_eV_per_atom": -2.147, "structure_is_from": "Alexandria"}, {"formula": "Np2S3", "space_group": "Pnma", "share_of_atoms": 0.208, "formation_energy_eV_per_atom": -2.181, "structure_is_from": "the Materials Project"}, {"formula": "Li2S", "space_group": "Fm-3m", "share_of_atoms": 0.125, "formation_energy_eV_per_atom": -1.511, "structure_is_from": "the Materials Project"}], "energy_above_that_mixture_meV_per_atom": 52}, "structure": {"cell": {"a": 7.125, "b": 12.398, "c": 6.616, "beta": 110.62}, "sites": [["Li", "2a", 0, 0, 0], ["Li", "4g", 0, 0.3452, 0], ["La", "4h", 0, 0.1675, 0.5], ["Np", "2d", 0, 0.5, 0.5], ["S", "4i", 0.2565, 0, 0.7547], ["S", "8j", 0.2463, 0.3375, 0.7555]], "relaxed_in": "r²SCAN", "before_relaxation": {"source": "a calculated one from the Alexandria database", "space_group": "C2/m", "cell": {"a": 7.08, "b": 12.35, "c": 6.592, "beta": 110.34}, "sites": [["Li", "2a", 0, 0, 0], ["Li", "4g", 0, 0.3494, 0], ["La", "4h", 0, 0.1679, 0.5], ["Np", "2d", 0, 0.5, 0.5], ["S", "4i", 0.2582, 0, 0.7536], ["S", "8j", 0.2436, 0.3395, 0.7559]]}}, "notes_on_the_results": {"notes": ["Through its 6 S, each Li shares edges with 6 Li, 4 La and 2 Np, and corners with 4 La and 2 Np. Through its 6 S, La shares edges with 6 Li, 3 La and 3 Np, and corners with 6 Li. Through its 6 S, Np shares edges with 6 Li and 6 La, and corners with 6 Li.", "The magnetic order is undecided, since the orders that were compared may have ended in different structures or states.", "Its gap is called direct or indirect in the zone of the magnetic cell, which is twice as large as the crystal's primitive cell and folds its bands. r²SCAN puts the filled 5f levels of neptunium too high and the empty ones too low, so the real gap may be much wider than r²SCAN's."]}, "run_times": {"relaxation_and_ground_state": ["The learned potential PET-OMat, first guess at the structure, which DFT may not use (12 atoms): 13 s on 4 vCPUs (AMD EPYC).", "r²SCAN single point, 4 runs (12 atoms, spin-polarised): from 52 s (40 k-points, light settings) to 61 s (48 k-points, light settings) on 4 vCPUs (Intel Xeon), summing to 3.9 min.", "r²SCAN single point, 6 runs (spin-polarised): from 13 s (24 atoms, 20 k-points, light settings) to 77 s (12 atoms, 192 k-points) on 16 vCPUs (Intel Xeon), summing to 3.4 min.", "r²SCAN relaxation, 5 runs (spin-polarised): from 61 s (12 atoms, 160 k-points, 2 steps) to 3.4 min (24 atoms, 80 k-points, 4 steps) on 16 vCPUs (Intel Xeon), summing to 8.7 min.", "r²SCAN single point with band energies, 3 runs (24 atoms, spin-polarised): from 46 s (12 k-points, bands at 10 k-points) to 3.5 min (80 k-points, bands at 103 k-points) on 16 vCPUs (Intel Xeon), summing to 7.0 min.", "r²SCAN+SOC single point with band energies, 2 runs (24 atoms, 12 k-points): 16 min (bands at 10 k-points) and 83 min (with a search for the band edges over many further k-points) on 16 vCPUs (Intel Xeon).", "Together these used 32 vCPU-hours."]}}